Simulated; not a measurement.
{"formula": "Ti5CSb3", "space_group": "P6_3/mcm", "property": "Mössbauer parameters", "of": {"nucleus": "121Sb"}, "method": {"name": "r²SCAN", "program": "dft", "known_error": "In our tests its isomer shifts missed 16 measured ones by 0.5 mm/s on average, and its quadrupole couplings missed 83 measured ones of various elements, three of them Sb's, by 10% in the median."}, "notes": ["The parameters are for atoms at rest. Velocities are for the γ ray of 37.13 keV. The coupling is eQVzz, for the ground level's tabulated quadrupole moment Q of −543 mb (Stone, IAEA, INDC(NDS)-0833, 2021).", "The isomer shift is against InSb, from the density at the nucleus by a straight line that is fitted to the measured shifts of 16 sites. In our tests that line put InSb itself at +0.47 mm/s, and not at zero. How well it ranks similar crystals hasn't been tested.", "Spin–orbit coupling is left out, which can move the gradients at and beside Sb. In our tests it moved some heavy elements' by next to nothing, and Bi's in Bi₂Se₃ by over half."], "values": {"sites": {"Sb": {"isomer_shift_mm_per_s": 1.71, "quadrupole_coupling_mm_per_s": 7.97, "Vzz_1e21_V_per_m2": -18.2, "asymmetry": 0.76, "Vzz_axis": "at right angles to c"}}}, "structure": {"cell": {"a": 7.97, "c": 5.507}, "sites": [["Ti", "4d", "1/3", "2/3", 0], ["Ti", "6g", 0.2116, 0, 0.25], ["C", "2b", 0, 0, 0], ["Sb", "6g", 0.5968, 0, 0.25]], "relaxed_in": "r²SCAN", "starting_structure": "a calculated one from the Alexandria database"}, "ground_state": {"method": "r²SCAN", "program": "dft", "energy_above_hull_meV_per_atom": 22, "magnetic_order": "none"}, "notes_on_the_results": {"notes": ["By Löwdin's projections, Sb's valence shell holds 1.54 s and 3.78 p electrons, of which the p orbital along the axis of Vzz holds 1.35 electrons, and the two across it 1.21 each on average. These counts move charge from anions to cations, so they compare only between sites with like neighbours, and to about 0.03 electron. In our tests an imbalance of under 0.2 electron followed the gradient poorly. In a few test crystals an s electron was worth about −19 mm/s of shift, and a p electron +1."]}, "run_times": {"this_property": ["r²SCAN single point with electric field gradients, 2 runs (18 atoms): 10 s (441 k-points) and 16 s (768 k-points) on 16 vCPUs (AMD EPYC).", "r²SCAN single point (18 atoms, 441 k-points): 14 s on 16 vCPUs (AMD EPYC).", "Together these used 11 vCPU-minutes."]}}